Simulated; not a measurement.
{"formula": "BaGaAlS4", "space_group": "P4/nbm", "property": "band gap under pressure", "method": {"name": "r²SCAN+rVV10, from cells of slightly less and more volume with the shape and atoms relaxed, at 0 K", "program": "dft", "known_error": "In our tests of r²SCAN on nine mostly stiff crystals without moments, the gap's dE/d ln V was on average 1.0 eV from the measured one and its dE/dP 7 meV per GPa, though a soft crystal's error per GPa can be many times that."}, "notes": ["The remaining notes are on the crystal's structure and ground state.", "The gap in r²SCAN+rVV10 is typically 20 to 30% too narrow, by our tests."], "caution": "Some of these results are doubtful; see the notes after them.", "structure": {"origin_choice": 2, "cell": {"a": 7.745, "c": 5.927}, "sites": [["Ba", "2a", 0.25, 0.25, 0], ["Ga", "2d", 0.75, 0.25, 0.5], ["Al", "2c", 0.75, 0.25, 0], ["S", "8m", 0.0925, 0.9075, 0.2464]], "relaxed_in": "r²SCAN+rVV10", "starting_structure": "a calculated one, made by putting other elements into a structure from the Materials Project or the Crystallography Open Database and relaxing it with the learned potential PET-OMat"}, "values": {"gap_slope_with_pressure_meV_per_GPa": 2.6, "gap_slope_with_log_volume_eV": -0.1, "least_direct_gap_slope_with_log_volume_eV": -0.59, "hydrostatic_bulk_modulus_GPa": 36.6}, "ground_state": {"method": "r²SCAN+rVV10", "program": "dft", "energy_above_hull_meV_per_atom": 12, "band_gap_eV": 3.17, "magnetic_order": "none"}, "notes_on_the_results": {"notes": ["With 2% less and more volume (steps of 0.02 in ln V), and the shape and atoms relaxed, the pressure changes by +0.77 and −0.69 GPa, which is a bulk modulus of 36.6 GPa. Each 1% of volume changes a by 0.40% and c by 0.20%.", "The r²SCAN+rVV10 gap changes by +2 meV when squeezed and by −1 meV when stretched, so dE/d ln V is −0.10 eV and dE/dP is 2.6 meV per GPa.", "The least direct gap changes by +12 meV when squeezed and by −12 meV when stretched, so its dE/d ln V is −0.59 eV and its dE/dP is 16.1 meV per GPa.", "A slope of under 1 eV in the volume is within the method's error, so even its sign is unsure."]}, "run_times": {"this_property": ["r²SCAN+rVV10 relaxation in a fixed cell, 5 runs (14 atoms, 175 k-points): from 7 s (1 step) to 15 s (3 steps) on 16 vCPUs (AMD EPYC), summing to 61 s.", "r²SCAN+rVV10 single point with band energies, 3 runs (14 atoms, bands at 22 k-points): from 13 s to 15 s (both of those: 36 k-points) on 4 vCPUs (AMD EPYC), summing to 41 s.", "Together these used 19 vCPU-minutes."]}}